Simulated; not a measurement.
{"formula": "Y2Mg3Ag4", "space_group": "P-3m1", "property": "relaxed structure and formation energy", "method": {"name": "r²SCAN", "program": "dft", "known_error": "On alloys and other crystals with few anions or none in our tests, it missed measured formation enthalpies by 0.05 eV per atom and volumes by 1.5% on average. Its competing phases and elements may have used any of our builds. Put on one zero, their energies agreed within 0.13 meV per atom in nine of ten, but about one magnetic run in fifty ended in another state."}, "notes": ["A learned potential took the relaxation's first steps, and DFT finished it. No distortion of lower symmetry was looked for, except any that an order of spins or orbitals brings, so the crystal may be unstable against one.", "The hull is built from a list of measured and predicted phases of these elements, in the same method. Most of those were relaxed by a learned potential and then loosely by DFT, which in a few left the potential's cell as it was.", "In our tests the cohesive energies of 22 transition metals missed by 0.4 eV per atom on average, and a compound carries its elements' errors in proportion.", "The states at the Fermi level are averaged over about 0.1 eV.", "A label such as Mg1 counts that element's sites, in the structure's order.", "The formation energy is relative to hcp Y (ferromagnetic in r²SCAN, unlike the real metal; the moments lower that metal by about 40 meV per Y atom), hcp Mg and fcc Ag.", "Our list of phases has no other structure of this formula, so none was compared."], "values": {"formation_energy_eV_per_atom": -0.236, "energy_above_hull_meV_per_atom": 36, "cohesive_energy_eV_per_atom": 3.0, "band_gap_eV": 0.0, "states_at_fermi_level_per_eV_per_atom": 0.61, "unenhanced_sommerfeld_coefficient_mJ_per_K2_per_mol_of_atoms": 1.44, "density_g_per_cm3": 5.89, "volume_Å3_per_atom": 21.38, "magnetic_order": "none", "dimensions_of_bonding": 3, "is_polar": false, "nearest_neighbours_Å": {"Ag–Ag": 2.72, "Mg–Ag": 2.88, "Y–Ag": 2.96}, "neighbours": {"Y": "7 Ag (1 at 2.96, 3 at 3.03 and 3 at 3.09 Å) and 7 Mg (1 at 3.38, 3 at 3.40 and 3 at 3.47 Å)", "Mg1": "8 Ag (6 at 2.96 and 2 at 3.32 Å) and 6 Y at 3.47 Å", "Mg2": "4 Ag (3 at 2.88 and 1 at 3.03 Å), 3 Mg at 3.17 Å and 4 Y (1 at 3.38 and 3 at 3.40 Å)", "Ag1": "1 Ag at 2.72 Å, 4 Mg (3 at 2.88 and 1 at 3.32 Å) and 3 Y at 3.09 Å", "Ag2": "4 Mg (3 at 2.96 and 1 at 3.03 Å), 4 Y (1 at 2.96 and 3 at 3.03 Å) and 3 Ag at 3.36 Å"}, "lowest_mixture_of_other_formulas": [{"formula": "YMgAg2", "space_group": "Fm-3m", "share_of_atoms": 0.444, "formation_energy_eV_per_atom": -0.294, "structure_is_from": "the Materials Project"}, {"formula": "YMgAg", "space_group": "P-62m", "share_of_atoms": 0.333, "formation_energy_eV_per_atom": -0.284, "structure_is_from": "the Materials Project"}, {"formula": "MgAg", "space_group": "Pm-3m", "share_of_atoms": 0.222, "formation_energy_eV_per_atom": -0.211, "structure_is_from": "the Materials Project"}], "energy_above_that_mixture_meV_per_atom": 36}, "structure": {"cell": {"a": 4.871, "c": 9.362}, "sites": [["Y", "2d", "1/3", "2/3", 0.2177], ["Mg", "1a", 0, 0, 0], ["Mg", "2d", "1/3", "2/3", 0.5783], ["Ag", "2c", 0, 0, 0.3546], ["Ag", "2d", "1/3", "2/3", 0.9015]], "relaxed_in": "r²SCAN", "before_relaxation": {"source": "a calculated one from the Alexandria database", "space_group": "P-3m1", "cell": {"a": 4.892, "c": 9.458}, "sites": [["Y", "2d", "1/3", "2/3", 0.2191], ["Mg", "1a", 0, 0, 0], ["Mg", "2d", "1/3", "2/3", 0.5789], ["Ag", "2c", 0, 0, 0.3536], ["Ag", "2d", "1/3", "2/3", 0.9023]]}}, "notes_on_the_results": {"notes": ["No lower state came from starting with parallel or opposed spins."]}, "run_times": {"relaxation_and_ground_state": ["The learned potential PET-MAD, first guess at the structure, which DFT may not use (9 atoms): 12 s on 4 vCPUs (AMD EPYC).", "r²SCAN single point, 8 runs (9 atoms): from 8 s (196 k-points, light settings) to 20 s (196 k-points, spin-polarised, light settings) on 4 vCPUs (AMD EPYC), summing to 1.8 min.", "r²SCAN single point, 4 runs (18 atoms, spin-polarised, light settings): from 10 s (98 k-points) to 21 s (128 k-points) on 16 vCPUs (AMD EPYC), summing to 62 s.", "r²SCAN relaxation, 2 runs (9 atoms, 5 steps): 8 s (243 k-points) and 12 s (576 k-points) on 16 vCPUs (AMD EPYC).", "r²SCAN single point with band energies (9 atoms, 288 k-points, bands at 153 k-points): 9 s on 16 vCPUs (AMD EPYC).", "Together these used 32 vCPU-minutes."]}}